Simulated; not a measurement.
{"formula": "CoPt", "space_group": "P4/nmm", "property": "magnetic moments under pressure", "method": {"name": "r²SCAN, from cells of slightly less and more volume with the shape and atoms relaxed, at 0 K", "program": "dft", "known_error": "In our tests of r²SCAN on three strongly magnetic metals, the net moment's fall with pressure was within 12% of the measured one in two of them, but three times too small in YFe₂, and in 29 crystals whose d ln m/d ln V was 1 or more, another meta-GGA found no magnetic order in half, and typically differed by a factor of two in the rest."}, "notes": ["The values leave out spin–orbit coupling.", "The remaining notes are on the crystal's structure and ground state.", "r²SCAN puts the magnetic metals Cr, Fe and Co too low in energy beside many of their compounds, so one that has been made can seem unstable, most of all where that element is among its competing phases.", "r²SCAN can give a metal moments that are too large, or that the real one lacks, and can choose the wrong order."], "caution": "The crystal's structure or ground state is in some doubt; see the notes after the results.", "values": {"log_moment_slope_with_log_volume": 0.5, "hydrostatic_bulk_modulus_GPa": 239}, "structure": {"origin_choice": 2, "cell": {"a": 2.723, "c": 7.121}, "sites": [["Co", "2c", 0.25, 0.25, 0.1014], ["Pt", "2c", 0.25, 0.25, 0.6474]], "relaxed_in": "r²SCAN", "starting_structure": "a calculated one from the Alexandria database"}, "ground_state": {"method": "r²SCAN", "program": "dft", "energy_above_hull_meV_per_atom": 68, "magnetic_order": "ferromagnetic"}, "notes_on_the_results": {"notes": ["With 2% less and more volume (steps of 0.02 in ln V), and the shape and atoms relaxed, in the same magnetic order, the pressure changes by +5.03 and −4.53 GPa, which is a bulk modulus of 239 GPa. Each 1% of volume changes a by 0.37% and c by 0.26%.", "The integral of the spin density's size, which is 1.29 μB per atom, changes by −1.00% when squeezed and by +1.00% when stretched, so d ln m/d ln V is 0.50. The net moment changes by −0.022 and +0.023 μB per formula unit.", "The remaining notes are on the crystal's structure and ground state.", "Another structure of this formula, a measured one (COD 1525472) in space group P4/mmm, lies 65 meV per atom below the crystal."]}, "run_times": {"this_property": ["r²SCAN relaxation in a fixed cell, 7 runs (4 atoms, 3,888 k-points, spin-polarised): from 11 s (1 step) to 24 s (4 steps) on 16 vCPUs (AMD EPYC), summing to 2.0 min."]}}